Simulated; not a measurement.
{"formula": "CuMnNpS4", "space_group": "Imma", "property": "magnetic ground state among collinear orders", "method": {"name": "r²SCAN", "program": "dft", "known_error": "On compounds of Ce, Yb and the actinides in our tests, it told rightly whether a magnet has a net moment or is an antiferromagnet in 29 of 41, and gave moments to 30 of 43 that have no magnetic order."}, "notes": ["The moments are spins alone, and a site's is that within a sphere whose radius is about 0.4 of its atom's shortest bond.", "A label such as S1 counts that element's sites, in the structure's order.", "The values with spin–orbit coupling rest on a further run, with no atom moved and the spins started along c. All the others leave it out. A small change in an actinide's spin doesn't show that the coupling matters little.", "The polarisation is averaged over about 0.1 eV.", "A partly filled 5f shell has several states in r²SCAN, and a calculation can end in one that is up to 0.1 eV per atom above the lowest, with another gap and another ranking of the magnetic orders.", "The moments on neptunium are the spins alone, without the orbital moment, which opposes the spin and is usually as large or larger. The real moments on neptunium, and their order, may be quite different, or they may vanish.", "The fillings of the 5f orbitals in these states weren't compared, so some of the difference between them may not be a coupling of the spins.", "Without a U, r²SCAN can turn an insulating sulfide or selenide with moments into a metal, as r²SCAN did GaV₄S₈ in our tests, though most such metals had no gap in HSE06 either.", "r²SCAN can give a metal moments that are too large, or that the real one lacks, and can choose the wrong order."], "caution": "Some of these results are doubtful; see the notes after them.", "structure": {"cell": {"a": 7.431, "b": 7.723, "c": 10.034}, "sites": [["Cu", "4e", 0, 0.25, 0.6354], ["Mn", "4c", 0.25, 0.25, 0.25], ["Np", "4a", 0, 0, 0], ["S", "8h", 0, 0.0207, 0.2613], ["S", "8i", 0.2472, 0.25, 0.4925]], "relaxed_in": "r²SCAN", "starting_structure": "a calculated one from the Alexandria database"}, "values": {"magnetic_order": "ferromagnetic", "kind_of_order_is_decided_in_this_method": true, "net_moment_μB_per_formula_unit": 7.0, "magnetisation_T": 0.57, "site_moments_μB": {"Cu": -0.1, "Mn": 3.88, "Np": 2.93, "S1": -0.06, "S2": -0.09}, "spin_polarisation_at_fermi_level_percent": 100, "whole_band_gap_of_the_insulating_spin_eV": 1.31, "with_spin_orbit": {"sizes_of_spin_moments_μB": {"Mn": 3.89, "Np": 2.77}, "net_spin_moment_μB_per_formula_unit": 6.88}, "without_it_on_the_same_k_points": {"sizes_of_spin_moments_μB": {"Mn": 3.88, "Np": 2.94}, "net_spin_moment_μB_per_formula_unit": 7.0}, "list_of_orders": [{"order": "parallel spins", "energy_meV_per_magnetic_atom": 0}, {"order": "spins opposed in 1/4 of the Mn–Np pairs at 3.67 Å, none of the Mn–Mn pairs at 3.72 Å and half of the Np–Np pairs at 3.86 Å", "energy_meV_per_magnetic_atom": 31}, {"order": "spins opposed in 1/4 of the Mn–Np pairs at 3.67 Å, half of the Mn–Mn pairs at 3.72 Å and half of the Np–Np pairs at 3.86 Å", "energy_meV_per_magnetic_atom": 44}, {"order": "Mn opposed to Np (spins opposed in all of the Mn–Np pairs at 3.67 Å, none of the Mn–Mn pairs at 3.72 Å and none of the Np–Np pairs at 3.86 Å)", "energy_meV_per_magnetic_atom": 55}]}, "ground_state": {"method": "r²SCAN", "program": "dft", "energy_above_hull_meV_per_atom": 70}, "notes_on_the_results": {"notes": ["By their coarse meshes of k-points, the list's energies can be several meV off.", "This is the lowest state found from ten collinear starts. The list's distances and energies, per Mn or Np atom, are from rougher runs with fewer k-points, on the structure relaxed from parallel spins. With the two compared states relaxed and with the full k-points, the best other state lies 29 meV per Mn or Np atom higher. The list leaves out further states, from +46 up.", "It is a half-metal, with its gap in the minority spin. r²SCAN puts the filled 5f levels of neptunium too high and the empty ones too low, which can close a gap, and then makes its magnetic order and spin polarisation unreliable."]}}